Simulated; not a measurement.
{"formula": "Sr8Fe8O23", "space_group": "I4/mmm", "property": "relaxed structure and formation energy", "method": {"name": "r²SCAN+U (U = 2.5 eV on Fe)", "program": "dft", "known_error": "On oxides and halides with a U in our tests, it missed measured formation enthalpies by 0.03 eV per atom and volumes by 1% on average. Its competing phases and elements may have used any of our builds. Put on one zero, their energies agreed within 0.13 meV per atom in nine of ten, but about one magnetic run in fifty ended in another state."}, "notes": ["A learned potential took the relaxation's first steps, and DFT finished it. No distortion of lower symmetry was looked for, except any that an order of spins or orbitals brings, so the crystal may be unstable against one.", "The hull is built from a list of measured and predicted phases of these elements, in the same method. Most of those were relaxed by a learned potential and then loosely by DFT, which in a few left the potential's cell as it was.", "The energies of the metals with a U, and of O₂, F₂ and Cl₂, each have a shift that is fitted to measured formation enthalpies.", "The states at the Fermi level are averaged over about 0.1 eV.", "A label such as Sr1 counts that element's sites, in the structure's order.", "The formation energy is relative to fcc Sr (ferromagnetic in r²SCAN, unlike the real metal; the moments lower that metal by about 8 meV per Sr atom), Fe's fitted energy and O₂'s fitted energy.", "Our list of phases has no other structure of this formula, so none was compared.", "r²SCAN+U can choose the wrong magnetic order, or give one to a crystal that really has none."], "caution": "Some of these results are doubtful; see the notes after them.", "values": {"formation_energy_eV_per_atom": -2.28, "energy_above_hull_meV_per_atom": 2, "band_gap_eV": 0.0, "states_at_fermi_level_per_eV_per_atom": 0.07, "unenhanced_sommerfeld_coefficient_mJ_per_K2_per_mol_of_atoms": 0.16, "density_g_per_cm3": 5.47, "volume_Å3_per_atom": 11.8, "magnetic_order": "ferrimagnetic", "kind_of_order_is_decided_in_this_method": false, "net_moment_μB_per_formula_unit": 26.0, "dimensions_of_bonding": 3, "is_polar": false, "nearest_neighbours_Å": {"Fe–O": 1.86, "Sr–O": 2.61}, "neighbours": {"Sr1": "12 O at 2.61 to 2.90 Å [SrO₁₂ cuboctahedron]", "Sr2": "11 O at 2.63 to 2.86 Å", "Fe1": "6 O (4 at 1.92 and 2 at 1.93 Å) [FeO₆ octahedron]", "Fe2": "5 O (4 at 1.86 and 1 at 1.89 Å) [FeO₅ square pyramid]", "Fe3": "6 O (2 at 1.93, 2 at 1.95 and 2 at 2.04 Å) [FeO₆ octahedron]", "O1, O2, O3, O4 and O5": "2 Fe at 1.86 to 2.04 Å (166 to 180° apart) and 4 Sr at 2.61 to 2.90 Å"}, "shortest_distances_of_other_pairs_Å": {"Sr–Fe": 3.27, "Fe–Fe": 3.78, "Sr–Sr": 3.79}, "lowest_mixture_of_other_formulas": [{"formula": "SrFeO3", "space_group": "Pm-3m", "share_of_atoms": 0.513, "formation_energy_eV_per_atom": -2.236, "structure_is_from": "the Materials Project"}, {"formula": "Sr4Fe4O11", "space_group": "Cmmm", "share_of_atoms": 0.487, "formation_energy_eV_per_atom": -2.33, "structure_is_from": "the Materials Project"}], "energy_above_that_mixture_meV_per_atom": 2}, "measured": ["Measured at an unlisted temperature: a = 10.929 Å and c = 7.698 Å (Hodges et al., Journal of Solid State Chemistry 151, 190, 2000; COD 1521170). The relaxed volume is 0.1% larger. In the measured cell, the relaxed fractional coordinates put every atom within 0.07 Å of its measured place.", "The measured magnetic order is antiferromagnetic, at low temperature (quoted by Vidya et al., Physical Review B, 2006).", "The measured Néel temperature is 75 K, by neutron diffraction, on a single crystal and a powder (Reehuis et al., arXiv:1207.0921, 2012).", "A real order can be non-collinear, or repeat over a longer distance than any of the few arrangements that are calculated.", "Measured: volume 11.79 Å³/atom (diffraction)."], "structure": {"cell": {"a": 10.93, "c": 7.701}, "sites": [["Sr", "8i", 0.2516, 0, 0], ["Sr", "8j", 0.2416, 0.5, 0], ["Fe", "4d", 0, 0.5, 0.25], ["Fe", "4e", 0, 0, 0.2453], ["Fe", "8f", 0.25, 0.25, 0.25], ["O", "2a", 0, 0, 0], ["O", "4c", 0, 0.5, 0], ["O", "8h", 0.2382, 0.2382, 0], ["O", "16k", 0.1241, 0.6241, 0.25], ["O", "16m", 0.119, 0.119, 0.2791]], "relaxed_in": "r²SCAN+U (U = 2.5 eV on Fe)", "before_relaxation": {"source": "a measured one from the Crystallography Open Database", "space_group": "I4/mmm", "cell": {"a": 10.929, "c": 7.698}, "sites": [["Sr", "8i", 0.251, 0, 0], ["Sr", "8j", 0.2423, 0.5, 0], ["Fe", "4d", 0, 0.5, 0.25], ["Fe", "4e", 0, 0, 0.25], ["Fe", "8f", 0.25, 0.25, 0.25], ["O", "2a", 0, 0, 0], ["O", "4c", 0, 0.5, 0], ["O", "8h", 0.234, 0.234, 0], ["O", "16k", 0.1237, 0.6237, 0.25], ["O", "16m", 0.119, 0.119, 0.2776]]}}, "notes_on_the_results": {"notes": ["Through its 12 O, Sr1 shares faces with 6 Sr and 8 Fe, and corners with 12 Sr. Through its 11 O, Sr2 shares faces with 6 Sr and 6 Fe, edges with 2 Fe, and corners with 11 Sr. Through their 6 O, Fe1 and Fe3 each share faces with 8 Sr, and corners with 6 Fe (Fe–O–Fe 166 to 180°). Through its 5 O, Fe2 shares faces with 4 Sr, edges with 4 Sr, and corners with 5 Fe (Fe–O–Fe 166 to 180°).", "The relaxed crystal is itself among the listed phases, one from the Materials Project, and the Materials Project or the COD lists a sample in its space group.", "The magnetic order is undecided, since the states that were compared may fill their orbitals differently.", "The Fe ions lie on a symmetry axis and, by a rough count from the net moment, may have their d level partly filled, and no run started from a Jahn–Teller distortion that alternates from ion to ion. So r²SCAN+U could have missed a gap that needs such a distortion, or an order of the orbitals or charges.", "In its magnetic order, a distortion shifts atoms by up to 0.02 Å, which is averaged out in the structure that is given. Before that averaging, Fe3 has 6 O at 1.93 to 2.05 Å.", "Occupations of the d shells' natural orbitals, out of 1 for each spin, with U = 2.5 eV on Fe: Fe1, majority 1.00 × 3, 0.87, 0.85 and minority 0.30, 0.29, 0.17 × 3; half of Fe2, majority 1.00, 0.99 × 2, 0.97, 0.77 and minority 0.33, 0.32, 0.17 × 3; half of Fe2, majority 0.99 × 3, 0.97, 0.64 and minority 0.42, 0.33, 0.20 × 2, 0.18; Fe3, majority 1.00 × 3, 0.96, 0.89 and minority 0.27, 0.25, 0.15, 0.14, 0.13.", "The electrons with a U may settle in several states, and this is the lowest that a search found in this cell.", "The crystal comes out as a metal with its U, which suits insulators: a U favours moments, and an order of charges or orbitals that would open a gap can be missed."]}, "run_times": {"relaxation_and_ground_state": ["The learned potential PET-OMat, first guess at the structure, which DFT may not use (39 atoms): 14 s on 4 vCPUs (AMD EPYC).", "r²SCAN+U single point, 13 runs (39 atoms, 3×3×3 k-mesh, spin-polarised): from 33 s to 81 s (light settings) on 4 vCPUs, summing to 14 min.", "r²SCAN+U single point, 17 runs (spin-polarised): from 18 s (39 atoms, 81 k-points, light settings) to 1.9 min (78 atoms, 175 k-points) on 16 vCPUs (AMD EPYC), summing to 15 min.", "r²SCAN+U single point (39 atoms, 256 k-points, spin-polarised): 4 s on one H100 GPU.", "r²SCAN+U search for the lowest filling of the orbitals, 2 runs (39 atoms, 2×2×2 k-mesh, spin-polarised, light settings): 36 s to 2.7 min each on 4 vCPUs.", "r²SCAN+U relaxation, 5 runs (spin-polarised): from 51 s (39 atoms, 96 k-points, 6 steps) to 92 s (78 atoms, 54 k-points, 6 steps) on 16 vCPUs (AMD EPYC), summing to 6.2 min.", "r²SCAN+U single point (39 atoms, 81 k-points, light settings): 2.2 min on 16 vCPUs (AMD EPYC).", "r²SCAN+U single point with band energies, 3 runs (39 atoms, 256 k-points, spin-polarised): from 1.8 min (bands at 5 k-points) to 2.8 min (bands at 72 k-points) on 16 vCPUs (AMD EPYC), summing to 6.4 min.", "Together these used 9.0 vCPU-hours and 4 s of an H100."]}}